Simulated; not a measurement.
{"formula": "LiFeAs", "space_group": "P4/nmm", "property": "magnetic ground state among collinear orders", "method": {"name": "r²SCAN", "program": "dft", "known_error": "On metals of V to Ni other than oxides and halides in our tests, it told rightly whether a magnet has a net moment or is an antiferromagnet in 82 of 96, made strong magnets' net moments 14% too large on average, and gave moments to 13 of 22 that have no magnetic order. Its competing phases and elements may have used one too. Put on one zero, their energies agreed within 0.13 meV per atom in nine of ten, but about one magnetic run in fifty ended in another state."}, "notes": ["The moments are spins alone, and a site's is that within a sphere whose radius is about 0.4 of its atom's shortest bond.", "In square sheets of Fe in tetrahedra, r²SCAN gives moments that are too large, and often a gap. Real crystals with such sheets are mostly metals, with smaller moments or, as in FeSe and LiFeAs, no magnetic order.", "r²SCAN can give a metal moments that are too large, or that the real one lacks, and can choose the wrong order."], "caution": "Some of these results are doubtful; see the notes after them.", "values": {"magnetic_order": "antiferromagnetic", "kind_of_order_is_decided_in_this_method": true, "net_moment_μB_per_formula_unit": 0.0, "site_moments_μB": {"Fe": [2.82, -2.82]}, "list_of_orders": [{"order": "the ground state's order (spins opposed in half of the Fe–Fe pairs at 2.73 Å, all at 3.86 Å and all at 6.32 Å)", "energy_meV_per_magnetic_atom": -211}, {"order": "spins opposed in half of the Fe–Fe pairs at 2.73 Å, all at 3.86 Å and none at 6.32 Å", "energy_meV_per_magnetic_atom": -211}, {"order": "spins opposed in half of the Fe–Fe pairs at 2.73 Å, half at 3.86 Å and all at 6.32 Å", "energy_meV_per_magnetic_atom": -112}, {"order": "spins opposed in all of the Fe–Fe pairs at 2.73 Å, none at 3.86 Å and none at 6.32 Å", "energy_meV_per_magnetic_atom": -21}, {"order": "parallel spins", "energy_meV_per_magnetic_atom": 0}]}, "structure": {"origin_choice": 2, "cell": {"a": 3.864, "c": 6.322}, "sites": [["Li", "2c", 0.25, 0.25, 0.3425], ["Fe", "2a", 0.75, 0.25, 0], ["As", "2c", 0.25, 0.25, 0.7628]], "relaxed_in": "r²SCAN", "starting_structure": "a measured one from the Crystallography Open Database"}, "measured": ["Measurements find no magnetic order, down to 1.5 K, by muon-spin rotation, on a polycrystal (Wright et al., arXiv:1308.1534, 2013)."], "ground_state": {"method": "r²SCAN", "program": "dft", "energy_above_hull_meV_per_atom": 0}, "notes_on_the_results": {"notes": ["By their coarse meshes of k-points, the list's energies can be several meV off.", "Its volume ends 5% larger than in the measured structure from which it began, which is beyond the usual error.", "Learned potentials relaxed some other structures of this formula and put them higher, and DFT didn't calculate them, so one may still be lower.", "Spins are opposed in half of the Fe–Fe pairs at 2.73 Å and in all at 3.86 Å. The spins form alternating (111) layers, 2.5 Å apart.", "This is the lowest state found from 18 collinear starts. The list's distances and energies, per Fe, are from rougher runs with fewer k-points, on one structure close to the final one. With the two compared states relaxed and with the full k-points, this state lies 121 meV per Fe below parallel spins. The list leaves out further states, from −17.0 up.", "In its magnetic order, a distortion strains the crystal by up to 2.1%, which is averaged out in the structure that is given."]}}